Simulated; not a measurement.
{"formula": "Sn2O3", "space_group": "R-3", "property": "point defect", "of": {"defect": "Cl on O's site"}, "method": {"name": "HSE06 supercell at one k-point, with the atoms held where r²SCAN+rVV10 left them after a search in PBEsol, and corrected for its size", "program": "VASP 6.6.1, with our DFT code for the band gap and the permittivities, and pydefect 0.10.1 for the correction", "known_error": "Twenty donors' levels were 0.13 eV from measured ones on average, but the eight deeper than 0.1 eV were 0.3 off and the worst 1.2."}, "notes": ["Charges from +1 to −3 were calculated, in a supercell of 60 atoms whose images lie 10.6 Å apart. There, at one mean-value k-point, away from Γ, VASP relaxed 21 defect structures with PBEsol, and then, with r²SCAN+rVV10, the best at each charge that the defect held. A relaxation stops, often at its first step in the second functional, once it is predicted to gain under 4 meV more in the first or 8 meV in the second, and that gain is counted. One that runs out of steps may have up to 50 meV left. The size correction (after Kumagai and Oba) uses a static permittivity of 7.6 to 10.1 by axis.", "VASP then ran HSE06 on four of the defect's structures and on the perfect cell, with the atoms held. Those are the states that were stable in r²SCAN or might become so, and the hybrid hasn't tested any other charge. The valence-band top is the perfect cell's highest level, moved by r²SCAN's step from its k-point to the true top, and the gap of 3.2 eV is HSE06's by our DFT code. These values leave out spin–orbit coupling, which hardly changes the ground state's gap.", "The study in r²SCAN has these doubts. A charge more negative than −1 would be unusual for this defect, and isn't counted. Its last electrons may be trapped on the host's atoms beside it. Whether a charge more negative than −1 is stable isn't known, since that turns on an energy that this method can't give. The hybrid ran only on its structures, so a level beside a charge of −2 isn't settled here either.", "Only the nearest neighbours are listed, so longer bonds may be left out.", "The remaining notes are on the crystal's structure and ground state.", "The gap in r²SCAN+rVV10 is typically 20 to 30% too narrow, by our tests."], "caution": "Some of these results are doubtful; see the notes after them.", "structure": {"cell": {"a": 5.314, "c": 20.602}, "sites": [["Sn", "6c", 0, 0, 0.1072], ["Sn", "6c", 0, 0, 0.3331], ["O", "18f", 0.0009, 0.3472, 0.0541]], "relaxed_in": "r²SCAN+rVV10", "starting_structure": "a calculated one from the Open Quantum Materials Database"}, "values": {"host_band_gap_eV": 3.21, "stable_charges": null, "transition_levels": [{"charges": "+1/-1", "above_valence_band_eV": null, "below_conduction_band_eV": null}]}, "ground_state": {"method": "r²SCAN+rVV10", "program": "our DFT code", "energy_above_hull_meV_per_atom": 85, "magnetic_order": "none"}, "notes_on_the_results": {"notes": ["As the Fermi level rises through the gap, the defect's charge seems to go from +1 to −1, then −3. (+1/−1) isn't settled: at a charge of 0, its electron might trap itself in so polar a crystal, and no distortion that would trap it was calculated. Whatever that state's energy, the charges +1 and −1 cross 1.67 eV above the valence-band top and 1.54 eV below the conduction-band bottom, so the donor level is at least that deep. The charge of −1 may not be stable at all, since the state at a charge of 0 may lie lower. (−1/−3) isn't settled, and came out 3.20 eV above the valence-band top and 0.02 eV below the conduction-band bottom. It takes more than one electron at once, but there the charge −2 lies 0.00 eV higher, so near that a negative U isn't shown.", "Counting from the valence-band top, the study from r²SCAN+rVV10's energies, in the same gap, has (+1/−1) unsettled at 1.52 eV; (−1/−2) at 3.02 eV; (−2/−3) at 3.08 eV. Not all of that study's levels are settled.", "At a charge of +1, it has 3 Sn at 2.59 to 2.79 Å and 4 O at 3.10 to 3.14 Å, where O had 3 Sn at 2.06 to 2.14 Å and 4 O at 3.01 Å, and lies 0.7 Å off the site, and one Sn atom has moved 0.9 Å away from the defect's site. At a charge of −1, it has 2 Sn at 2.56 to 2.93 Å and 1 O at 3.08 Å, where O had 3 Sn at 2.06 to 2.14 Å and 1 O at 3.00 Å (of which 2 Sn are now 3.26 to 3.63 Å away), and lies 1.8 Å off the site, and one Sn atom has moved 0.9 Å away from the defect's site. At a charge of −3, it has 2 Sn at 2.60 to 2.94 Å and 1 O at 3.11 Å, where O had 3 Sn at 2.06 to 2.14 Å (of which 2 Sn are now 3.25 to 3.65 Å away), and lies 1.9 Å off the site, and one Sn atom has moved 1.0 Å away from the defect's site.", "That near the conduction-band bottom, and at so high a charge, (−1/−3) may not lie in the gap at all, given the error of the correction for the cell's size.", "HSE06 often makes so wide a gap too narrow, by a few tenths of an eV or, in the widest, by over 2 eV, so levels may lie further from one edge or both than is given, and one just inside the true gap may be missed.", "The remaining notes are on the crystal's structure and ground state.", "Only estimates put some other structures of this formula higher, so one may still be lower. They rest partly on a stored DFT result in our DFT code's r²SCAN, shifted by a fit to the scale of our DFT code's r²SCAN+rVV10, and partly on a structure that a learned potential relaxed, and DFT didn't."]}, "run_times": {"this_property": ["Our DFT code, r²SCAN single point, 2 runs (10 atoms): 5 s (81 k-points) and 8 s (245 k-points) on 4 vCPUs (Intel Xeon).", "Our DFT code, r²SCAN single point with band energies, 4 runs (10 atoms): from 4 s (128 k-points, bands at 4 k-points) to 9 s (81 k-points, bands at 69 k-points) on 4 vCPUs, summing to 27 s.", "Our DFT code, HSE06 single point with band energies (10 atoms, 81 k-points, bands at 3 k-points): 69 s on 16 vCPUs (AMD EPYC).", "Our DFT code, r²SCAN DFPT Γ-point phonons, permittivity and Born charges with their ground state (10 atoms, 81 k-points, further k-points of its own for the field's response): 35 s on 4 vCPUs (Intel Xeon 6975P-C).", "pydefect, finite-size charge corrections, 37 runs: 2 to 3 s each on 4 vCPUs, summing to 89 s.", "Its runs, timed or not, include those on the perfect crystal, and the semilocal search for the defect's structures."]}}